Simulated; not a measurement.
{"formula": "Y2Se3", "space_group": "Fddd", "property": "point defect", "of": {"defect": "Mg on Y's site", "site": ["Y", "16g", 0.125, 0.125, 0.0409]}, "method": {"name": "DD-RSH-CAM supercell at one k-point, with the atoms held where r²SCAN+rVV10 left them after a search in PBEsol, and corrected for its size", "program": "VASP 6.6.1, with our DFT code for the band gap and the permittivities, and pydefect 0.10.1 for the correction", "known_error": "Four deep acceptors' levels were 0.4 to 1.2 eV deeper than measured."}, "notes": ["This Mg has no valence electron left to give once the defect's charge is −1, so at +1 the further holes are on the host's atoms. Only the nearest neighbours are listed, so longer bonds may be left out.", "The remaining notes are on the crystal's structure and ground state.", "The gap in r²SCAN+rVV10 is typically 20 to 30% too narrow, by our tests."], "caution": "Some of these results are doubtful; see the notes after them.", "values": {"host_band_gap_eV": 2.43, "stable_charges": [1, -1], "further_charges_may_be_stable": true, "transition_levels": [{"charges": "+1/-1", "above_valence_band_eV": 0.48, "below_conduction_band_eV": 1.95}]}, "structure": {"origin_choice": 2, "cell": {"a": 8.176, "b": 11.46, "c": 24.404}, "sites": [["Y", "16g", 0.125, 0.125, 0.0409], ["Y", "16g", 0.125, 0.125, 0.3779], ["Se", "16e", 0.368, 0.125, 0.125], ["Se", "32h", 0.1178, 0.3729, 0.2063]], "relaxed_in": "r²SCAN+rVV10", "starting_structure": "a calculated one from the Materials Project"}, "ground_state": {"method": "r²SCAN+rVV10", "program": "our DFT code", "energy_above_hull_meV_per_atom": 0, "magnetic_order": "none"}, "notes_on_the_results": {"notes": ["Charges from +1 to −1 were calculated, in a supercell of 60 atoms whose images lie 11.5 Å apart. There, at one mean-value k-point, away from Γ, VASP relaxed ten defect structures with PBEsol, and then, with r²SCAN+rVV10, the best at each charge that the defect held. A relaxation stops, often at its first step in the second functional, once it is predicted to gain under 4 meV more in the first or 8 meV in the second, and that gain is counted. One that runs out of steps may have up to 50 meV left. The size correction (after Kumagai and Oba) uses a static permittivity of 14.3 to 15.1 by axis. Of two sites it is on the one that is lowest at a charge of −1, by 0.01 eV in PBEsol. Its other charges were started only there, and on another site its levels may differ.", "VASP then ran DD-RSH-CAM on three of the defect's structures and on the perfect cell, with the atoms held. Those are the states that were stable in r²SCAN or might become so, and the hybrid hasn't tested any other charge. The valence-band top is the perfect cell's highest level, moved by r²SCAN's step from its k-point to the true top, and the gap of 2.4 eV is DD-RSH-CAM's by our DFT code. DD-RSH-CAM's share of exact exchange falls from 100% at short range to 16% at long range, which is the inverse of the crystal's electronic permittivity, and is half way between at 0.4 Å.", "As the Fermi level rises through the gap, the defect's charge goes from +1 to −1. (+1/−1) lies 0.48 eV above the valence-band top and 1.95 eV below the conduction-band bottom. It takes more than one electron at once, but there the charge 0 lies 0.06 eV higher, so near that a negative U isn't shown.", "Counting from the valence-band top, the study from r²SCAN+rVV10's energies, in HSE06's gap of 2.1 eV, has (0/−1) at 0.39 eV. That puts (0/−1) 1.69 eV below HSE06's conduction-band bottom. That study's energy at a charge of 0 isn't plain r²SCAN's, whose self-interaction tends to spread a carrier. The trapped hole's energy is taken from its orbital, as calculated in the same structure without that carrier.", "At a charge of −1, it has 6 Se at 2.74 to 2.93 Å, where Y had 6 Se at 2.85 Å. At a charge of +1, it has 5 Se at 2.55 to 2.92 Å, where Y had 6 Se at 2.85 Å (of which 1 Se is now 3.24 Å away), and lies 0.6 Å off the site, and 2 Se atoms have moved 0.7 to 0.9 Å towards the defect's site, and two Se have formed a bond of 2.47 Å.", "With self-interaction taken out, the study in r²SCAN traps a hole 0.39 eV from the valence-band top, at a charge of 0. Methods can differ by half an eV or more on such a carrier, even on one structure.", "No starting structure put a second hole into the first one's distortion, so a state with two may lie lower than any here, which would deepen its level or add one."]}, "run_times": {"this_property": ["Our DFT code, r²SCAN DFPT permittivity and Born charges with their ground state (20 atoms, 32 k-points, further k-points of its own for the field's response): 87 s on 16 vCPUs (AMD EPYC).", "Our DFT code, RPA@r²SCAN dielectric matrix at one q-point with its ground state (20 atoms, 2 k-points, 2,385 empty bands, 100 eV screening cutoff): 1.7 min on 16 vCPUs (AMD EPYC).", "Our DFT code, DD-RSH-CAM single point (20 atoms, 25 k-points): 2.8 min on 32 vCPUs (AMD EPYC).", "Our DFT code, DD-RSH-CAM's screened stand-in single point with band energies (20 atoms, 25 k-points, bands at 1 k-point): 3.0 min on 32 vCPUs (AMD EPYC).", "Our DFT code, r²SCAN single point (20 atoms, 25 k-points): 19 s on 4 vCPUs (AMD EPYC).", "Our DFT code, r²SCAN single point (20 atoms, 96 k-points): 13 s on 16 vCPUs (AMD EPYC).", "Our DFT code, r²SCAN single point with band energies (20 atoms, 25 k-points, bands at 33 k-points): 14 s on 16 vCPUs (AMD EPYC).", "Our DFT code, r²SCAN single point with band energies (20 atoms, 25 k-points, bands at 8 k-points): 22 s on 4 vCPUs (AMD EPYC).", "Our DFT code, HSE06 single point with band energies (20 atoms, 25 k-points, bands at 1 k-point): 2.8 min on 32 vCPUs (AMD EPYC).", "Our DFT code, r²SCAN single point with band energies (20 atoms, 32 k-points, bands at 4 k-points): 20 s on 4 vCPUs (AMD EPYC).", "Our DFT code, r²SCAN DFPT Γ-point phonons, permittivity and Born charges with their ground state (20 atoms, 32 k-points, further k-points of its own for the field's response): 2.4 min on 16 vCPUs (AMD EPYC).", "pydefect, finite-size charge corrections, 18 runs: 2 to 4 s each on 4 vCPUs (AMD EPYC), summing to 51 s.", "Its runs, timed or not, include those on the perfect crystal, and the semilocal search for the defect's structures."]}}